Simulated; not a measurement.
{"formula": "NiGaS2", "space_group": "R3m", "property": "orbital make-up of the electronic states", "method": {"name": "r²SCAN, with Löwdin's projections of the states", "program": "our DFT code", "known_error": "In our tests on 61 crystals, our DFT code and VASP agreed within 0.05 eV on a centre and 1 point on a share nine times in ten, but another choice of orbitals often changes a share by 10 to 60% of itself, and typically moves a centre by 0.1 eV, or by 0.3 for an early metal's d and 0.7 for a metal's p."}, "notes": ["Our DFT code projects the states on free atoms' orbitals, made orthogonal by Löwdin's method, and our own script averages over energy, so counts and shares are approximate.", "A shell's centre is the mean energy of the middle 80% of its filled states, over all its element's atoms, and its marks are the means around their 10% and 90% points. Its count includes its share of the bonds, so a formally empty shell has one too.", "Energies are from the Fermi level, and states are counted down to −12 eV, or −17 for Ga 4s, Ga 4p and S 3p. A shell may have gaps between its marks, so its centre is a mean and needn't be a level. Weight in a distant band can pull a mark far out, and the centre too.", "Densities of states are of both spins, and are converged to about 5%, except beside narrow peaks and in dips. Those at the Fermi level are averaged over about 0.1 eV, so beside a steep edge they take in its tail.", "The rest of the states lies in shells that aren't named, such as most elements' outer s, or in no orbital, as between the atoms. Most metals' empty p shells aren't projected on, so their neighbours' counts and shares take in part of that weight."], "values": {"filled_shells": {"Ni 3d": {"electrons_per_atom": 8.8, "centre_eV": -1.59, "lower_mark_eV": -4.3, "upper_mark_eV": -0.5}, "Ga 4s": {"electrons_per_atom": 1.0, "centre_eV": -8.54, "lower_mark_eV": -15.4, "upper_mark_eV": -2.4}, "Ga 4p": {"electrons_per_atom": 1.7, "centre_eV": null, "lower_mark_eV": null, "upper_mark_eV": -2.4}, "S 3p": {"electrons_per_atom": 4.6, "centre_eV": -5.22, "lower_mark_eV": -7.7, "upper_mark_eV": -2.8}}, "states_at_the_fermi_level_per_eV_per_atom": 0.4, "mean_states_per_eV_per_atom_in_ranges_from_the_fermi_level": {"−1.5 to 0 eV": 0.84, "−0.3 to 0 eV": 0.52, "0 to 0.3 eV": 0.33, "0 to 1.5 eV": 0.23}, "shares_at_the_fermi_level_percent": {"Ni 3d": 65, "S 3p": 26, "Ga 4p": 2, "Ga 4s": 1, "the rest": 6}, "states_at_the_fermi_level_per_eV_per_atom_of_its_element": {"Ni 3d": 1.05, "Ga 4s": 0.02, "Ga 4p": 0.033, "S 3p": 0.21}}, "structure": {"cell": {"a": 3.636, "c": 18.451}, "sites": [["Ni", "3a", 0, 0, 0], ["Ga", "3a", 0, 0, 0.4857], ["S", "3a", 0, 0, 0.3645], ["S", "3a", 0, 0, 0.8768]], "relaxed_in": "r²SCAN", "starting_structure": "a calculated one from the Alexandria database"}, "ground_state": {"method": "r²SCAN", "program": "our DFT code", "energy_above_hull_meV_per_atom": 96, "magnetic_order": "none"}, "notes_on_the_results": {"notes": ["Part of Ga 4p lies far down, among the s bands, which pull its lower mark down to −15.3 eV, and can pull its centre too, which comes out at −7.78 eV, so neither is given as a value.", "Within 1.5 eV of the Fermi level the density of states, per eV and atom and averaged over about 0.1 eV, is highest (1.55) at the lower end of that range. Within 1.5 eV of the Fermi level it is lowest (0.16) at +1.20 eV."]}, "run_times": {"this_property": ["Our DFT code, r²SCAN single point with density of states (4 atoms, 11×11×11 k-mesh, 21×21×21 k-mesh for the density of states): 31 s on 16 vCPUs (Intel Xeon)."]}}